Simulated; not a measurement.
{"material": "BaTiO₃/NaTa₀.₅Nb₀.₅O₃ on La₀.₅Bi₀.₅GaO₃(001)", "family": "junctions of perovskite oxides", "design": {"substrate": "La0.5Bi0.5GaO3", "face": "001", "first": "BaTiO3", "second": "NaTa0.5Nb0.5O3"}, "junction": "BaTiO₃/NaTa₀.₅Nb₀.₅O₃ on La₀.₅Bi₀.₅GaO₃(001)", "structure": "perovskite", "substrate": "La₀.₅Bi₀.₅GaO₃", "face": "(001)", "method": {"program": "dft", "version": "0.2.0 for most permittivities and relaxations of superlattices", "settings": "PAW at 520 eV. Each layer is relaxed in r²SCAN as a strained bulk crystal. Its band edges are those of a dielectric-dependent hybrid, which is PBE0 with its share of exact exchange set once to the inverse of the layer's electronic permittivity in r²SCAN. r²SCAN adds the shifts from a finer k-mesh and from spin–orbit coupling. The potentials at the atoms of an r²SCAN superlattice line up the two layers, whose middles are held while the interfaces relax, and the barriers are the mean of its two interfaces'."}, "check_against_measurements": {"summary": "The barrier for holes was compared with five measured junctions (Schafranek et al., 2011; Treske et al., 2015; Baniecki et al., 2017; Kim et al., 2019; Hoffmann et al., 2026), which are too few for a verdict. Two of the five are photoemission values that their authors think 0.3 and 0.4 eV too small, and two more junctions were left out since laboratories disagree. Its mean error was 0.58 eV in a value, more than the measured values' mean size of 0.34 eV, and 0.43 eV in a change between two junctions, which beats predicting no change (0.73 eV) only through one of the five. Two barriers calculated as 1.1 eV were measured as 0.16 and 0.30 eV, and one calculated as −0.54 eV as 0.15 eV. HSE06, which hadn't been chosen beforehand, did better on the same five, with 0.37 eV in a value and 0.16 eV in a change. The barrier for electrons did worse than predicting no change, with a mean error of 1.2 eV on six junctions, whose values were derived from valence offsets and gaps, or from tunnelling fits that their authors call underestimates (Kim et al., 2017 and 2019; Cho et al., 2021). Alloys and the gaps are unchecked.", "properties": {"barrier for holes": {"bar": "missed, with too few cases, an error in a change of 0.43 eV, against a bar of 0.35 and 0.73 for predicting no change, and an error in a value of 0.58 eV, against a bar of 0.17", "least_change_taken_as_resolved": "0.75 eV"}}, "failed": {"barrier for electrons": "an error in a change of 0.83 eV, against a bar of 0.13 and 0.27 for predicting no change"}}, "warnings": "An alloy is one small ordered cell, the interfaces are undoped, and the atoms don't vibrate. Whether a layer could be grown, or would relax its strain, separate or take another structure, is untested. Each bulk layer keeps a centre of inversion, so a ferroelectric is calculated unpolarised. The superlattice's free planes can polarise. In five junctions with a titanate, barring their moves in the plane changed the r²SCAN line-up by up to 0.05 eV. Relaxed in the DFT code's r²SCAN, eleven alloys' lattice constants lay from 0.1% below to 0.8% above the interpolated ones, so an alloy's strains can be out by that much. Two B cations in equal amounts are in rock-salt order, whose gap may be far from a random alloy's. The layers share an AO plane at one interface and a BO₂ plane at the other, and the barriers are the mean of the two. Those planes leave no charge even where the cations' valences differ, so any electron gas is left out.", "definitions": "The barrier for electrons is the second layer's conduction edge less the first's, and that for holes is the first's valence edge less the second's. Of the four methods, the last is the result, and the only one that the check against measurements speaks of. The substrate only sets the lattice in the plane. Strain is positive under tension, against a lattice that in an alloy is interpolated linearly between calculated ones.", "barriers_from_the_first_layer_into_the_second_eV": {"r²SCAN": {"electrons": 0.212, "holes": 0.43}, "HSE06": {"electrons": 0.117, "holes": 0.4}, "dielectric-dependent hybrid": {"electrons": 0.234, "holes": 0.554}, "that hybrid with spin–orbit coupling": {"electrons": 0.191, "holes": 0.557}}, "calculated_alignment": "straddling (type I)", "layers": [{"material": "BaTiO₃", "is_an_ordered_model_of_an_alloy": false, "strains_along_the_cell_vectors_in_the_plane_percent": [-2.69, -2.69], "principal_strains_in_the_plane_percent": [-2.69, -2.69], "strain_along_the_growth_percent": 2.08, "mean_bonds_A": {"Ti–O": 1.975}, "mean_B_O_B_angles_degrees": {"in the plane": 180.0, "across the plane": 180.0}, "electronic_permittivity_r2scan": 5.99, "share_of_exact_exchange": 0.167, "orbitals_of_the_edges_r2scan": {"valence": {"O 2p": 1.0}, "conduction": {"Ti 3d": 1.0}}, "gap_eV": {"r²SCAN": 2.151, "HSE06": 3.222, "dielectric-dependent hybrid": 3.211, "that hybrid with spin–orbit coupling": 3.201}, "structure_before_relaxing_A": {"symbols": ["O", "O", "O", "O", "O", "O", "O", "O", "O", "O", "O", "O", "Ti", "Ti", "Ti", "Ti", "Ba", "Ba", "Ba", "Ba"], "cell": [[5.497, 0.0, 0.0], [0.0, 5.497, 0.0], [0.0, 0.0, 8.119804]], "positions": [[1.236825, 1.511675, -0.203018], [3.985325, 1.236825, 0.203018], [1.511675, 4.260175, -0.203018], [4.260175, 3.985325, 0.203018], [0.274819, 0.0, 2.029951], [2.473681, 2.7485, 2.029951], [1.236825, 1.511675, 4.26292], [3.985325, 1.236825, 3.856884], [1.511675, 4.260175, 4.26292], [4.260175, 3.985325, 3.856884], [-0.274819, 0.0, 6.089853], [3.023319, 2.7485, 6.089853], [0.0, 0.0, 0.0], [2.7485, 2.7485, 0.0], [0.0, 0.0, 4.059902], [2.7485, 2.7485, 4.059902], [2.7485, 0.0, 2.029951], [0.0, 2.7485, 2.029951], [2.7485, 0.0, 6.089853], [0.0, 2.7485, 6.089853]]}, "structure_after_relaxing_A": {"symbols": ["O", "O", "O", "O", "O", "O", "O", "O", "O", "O", "O", "O", "Ti", "Ti", "Ti", "Ti", "Ba", "Ba", "Ba", "Ba"], "cell": [[5.497, 0.0, 0.0], [0.0, 5.497, 0.0], [0.0, 0.0, 8.154226]], "positions": [[1.373868, 1.374657, 8.154208], [4.122368, 1.373843, 1.7e-05], [1.374632, 4.123157, 8.154208], [4.123132, 4.122343, 1.7e-05], [0.000176, -7.7e-05, 2.038556], [2.748324, 2.748423, 2.038556], [1.373868, 1.374657, 4.07713], [4.122368, 1.373843, 4.077095], [1.374632, 4.123157, 4.07713], [4.123132, 4.122343, 4.077095], [5.496824, 7.7e-05, 6.115669], [2.748676, 2.748577, 6.115669], [0.0, 0.0, 0.0], [2.7485, 2.7485, 0.0], [0.0, 0.0, 4.077113], [2.7485, 2.7485, 4.077113], [2.748581, 2.8e-05, 2.038556], [-8.1e-05, 2.748528, 2.038556], [2.748419, -2.8e-05, 6.115669], [8.1e-05, 2.748472, 6.115669]]}}, {"material": "NaTa₀.₅Nb₀.₅O₃", "is_an_ordered_model_of_an_alloy": true, "strains_along_the_cell_vectors_in_the_plane_percent": [0.11, 0.11], "principal_strains_in_the_plane_percent": [0.11, 0.11], "strain_along_the_growth_percent": 0.11, "mean_bonds_A": {"Ta–O": 1.982, "Nb–O": 1.984}, "mean_B_O_B_angles_degrees": {"in the plane": 156.8, "across the plane": 157.7}, "electronic_permittivity_r2scan": 5.14, "share_of_exact_exchange": 0.194, "orbitals_of_the_edges_r2scan": {"valence": {"O 2p": 0.99}, "conduction": {"O 2p": 0.022, "Ta 5d": 0.408, "Nb 4d": 0.568}}, "gap_eV": {"r²SCAN": 2.794, "HSE06": 3.738, "dielectric-dependent hybrid": 4.0, "that hybrid with spin–orbit coupling": 3.949}, "structure_before_relaxing_A": {"symbols": ["O", "O", "O", "O", "O", "O", "O", "O", "O", "O", "O", "O", "Ta", "Nb", "Nb", "Ta", "Na", "Na", "Na", "Na"], "cell": [[5.497, 0.0, 0.0], [0.0, 5.497, 0.0], [0.0, 0.0, 7.760913]], "positions": [[1.236825, 1.511675, -0.194009], [3.985325, 1.236825, 0.194009], [1.511675, 4.260175, -0.194009], [4.260175, 3.985325, 0.194009], [0.27487, 0.0, 1.940228], [2.47363, 2.7485, 1.940228], [1.236825, 1.511675, 4.074465], [3.985325, 1.236825, 3.686447], [1.511675, 4.260175, 4.074465], [4.260175, 3.985325, 3.686447], [-0.27487, 0.0, 5.820685], [3.02337, 2.7485, 5.820685], [0.0, 0.0, 0.0], [2.7485, 2.7485, 0.0], [0.0, 0.0, 3.880456], [2.7485, 2.7485, 3.880456], [2.7485, 0.0, 1.940228], [0.0, 2.7485, 1.940228], [2.7485, 0.0, 5.820685], [0.0, 2.7485, 5.820685]]}, "structure_after_relaxing_A": {"symbols": ["O", "O", "O", "O", "O", "O", "O", "O", "O", "O", "O", "O", "Ta", "Nb", "Nb", "Ta", "Na", "Na", "Na", "Na"], "cell": [[5.497, 0.0, 0.0], [0.0, 5.497, 0.0], [-0.00011, 0.0, 7.774546]], "positions": [[1.165447, 1.579209, 7.503118], [3.916144, 1.168158, 0.271312], [1.580746, 4.328842, 7.503234], [4.331443, 3.917791, 0.271428], [0.375726, 0.07502, 1.942686], [2.372719, 2.82352, 1.944587], [1.167588, 1.580342, 4.158585], [3.914002, 1.169291, 3.615845], [1.582888, 4.327709, 4.158701], [4.329301, 3.916658, 3.615961], [5.121164, -0.07502, 5.83186], [3.12417, 2.67348, 5.829959], [-0.0, -0.0, -0.0], [2.7485, 2.7485, 0.0], [-5.5e-05, -0.0, 3.887273], [2.748445, 2.7485, 3.887273], [2.766504, -0.13124, 1.943502], [-0.018059, 2.61726, 1.943772], [2.730386, 0.13124, 5.831045], [0.017948, 2.87974, 5.830775]]}}], "superlattice": {"thicknesses_A": {"BaTiO₃": 22.4, "NaTa₀.₅Nb₀.₅O₃": 25.3}, "atoms_held": [1, 3, 6, 8, 11, 14, 17, 20, 23, 26, 29, 31, 34, 36, 39, 42, 45, 48, 51, 53, 56, 59, 63, 66, 70, 73, 76, 79, 82, 85, 89, 92, 95, 98, 102, 105, 108, 111, 115, 118], "structure_before_relaxing_A": {"symbols": ["O", "O", "O", "O", "O", "O", "O", "O", "O", "O", "O", "O", "O", "O", "O", "O", "O", "O", "O", "O", "O", "O", "O", "O", "O", "O", "O", "O", "O", "O", "O", "O", "O", "Ti", "Ti", "Ti", "Ti", "Ti", "Ti", "Ti", "Ti", "Ti", "Ti", "Ti", "Ba", "Ba", "Ba", "Ba", "Ba", "Ba", "Ba", "Ba", "Ba", "Ba", "Ba", "O", "O", "O", "O", "O", "O", "O", "O", "O", "O", "O", "O", "O", "O", "O", "O", "O", "O", "O", "O", "O", "O", "O", "O", "O", "O", "O", "O", "O", "O", "O", "O", "O", "O", "O", "O", "O", "O", "O", "Ta", "Ta", "Ta", "Nb", "Nb", "Nb", "Nb", "Nb", "Nb", "Nb", "Ta", "Ta", "Ta", "Na", "Na", "Na", "Na", "Na", "Na", "Na", "Na", "Na", "Na", "Na", "Na", "Na"], "cell": [[5.497, 0.0, 0.0], [0.0, 5.497, 0.0], [-0.000358, 0.0, 47.691396]], "positions": [[1.37351, 1.374657, 47.691378], [1.373868, 1.374657, 8.154208], [1.373868, 1.374657, 16.308434], [4.122368, 1.373843, 8.154243], [4.122368, 1.373843, 16.308469], [1.374275, 4.123157, 47.691378], [1.374632, 4.123157, 8.154208], [1.374632, 4.123157, 16.308434], [4.123132, 4.122343, 8.154243], [4.123132, 4.122343, 16.308469], [0.000176, 5.496923, 2.038556], [0.000176, 5.496923, 10.192782], [0.000176, 5.496923, 18.347008], [2.748324, 2.748423, 2.038556], [2.748324, 2.748423, 10.192782], [2.748324, 2.748423, 18.347008], [1.373868, 1.374657, 4.07713], [1.373868, 1.374657, 12.231356], [1.373868, 1.374657, 20.385582], [4.122368, 1.373843, 4.077095], [4.122368, 1.373843, 12.231321], [4.122368, 1.373843, 20.385547], [1.374632, 4.123157, 4.07713], [1.374632, 4.123157, 12.231356], [1.374632, 4.123157, 20.385582], [4.123132, 4.122343, 4.077095], [4.123132, 4.122343, 12.231321], [4.123132, 4.122343, 20.385547], [5.496824, 7.7e-05, 6.115669], [5.496824, 7.7e-05, 14.269895], [2.748676, 2.748577, 6.115669], [2.748676, 2.748577, 14.269895], [2.748676, 2.748577, 22.424121], [-0.0, -0.0, 0.0], [-0.0, -0.0, 8.154226], [-0.0, -0.0, 16.308452], [2.7485, 2.7485, 8.154226], [2.7485, 2.7485, 16.308452], [-0.0, -0.0, 4.077113], [-0.0, -0.0, 12.231339], [-0.0, -0.0, 20.385565], [2.7485, 2.7485, 4.077113], [2.7485, 2.7485, 12.231339], [2.7485, 2.7485, 20.385565], [2.748581, 2.8e-05, 2.038556], [2.748581, 2.8e-05, 10.192782], [2.748581, 2.8e-05, 18.347008], [5.496919, 2.748528, 2.038556], [5.496919, 2.748528, 10.192782], [-8.1e-05, 2.748528, 18.347008], [2.748419, 5.496972, 6.115669], [2.748419, 5.496972, 14.269895], [8.1e-05, 2.748472, 6.115669], [8.1e-05, 2.748472, 14.269895], [8.1e-05, 2.748472, 22.424121], [1.16553, 1.579209, 24.09633], [1.16542, 1.579209, 31.870876], [1.16531, 1.579209, 39.645422], [3.916117, 1.168158, 24.63907], [3.916007, 1.168158, 32.413616], [3.915897, 1.168158, 40.188162], [3.916144, 1.168158, 0.271312], [1.580829, 4.328842, 24.096446], [1.580719, 4.328842, 31.870992], [1.580609, 4.328842, 39.645538], [4.331416, 3.917791, 24.639186], [4.331306, 3.917791, 32.413732], [4.331196, 3.917791, 40.188278], [4.331443, 3.917791, 0.271428], [0.375699, 0.07502, 26.310444], [0.375589, 0.07502, 34.08499], [0.375479, 0.07502, 41.859536], [2.372692, 2.82352, 26.312345], [2.372582, 2.82352, 34.086891], [2.372472, 2.82352, 41.861437], [1.167561, 1.580342, 28.526343], [1.167451, 1.580342, 36.300889], [1.167341, 1.580342, 44.075435], [3.913975, 1.169291, 27.983603], [3.913865, 1.169291, 35.758149], [3.913755, 1.169291, 43.532695], [1.582861, 4.327709, 28.526459], [1.582751, 4.327709, 36.301005], [1.582641, 4.327709, 44.075551], [4.329274, 3.916658, 27.983719], [4.329164, 3.916658, 35.758265], [4.329054, 3.916658, 43.532811], [5.121247, 5.42198, 22.425072], [5.121137, 5.42198, 30.199618], [5.121027, 5.42198, 37.974164], [5.120917, 5.42198, 45.74871], [3.124143, 2.67348, 30.197717], [3.124033, 2.67348, 37.972263], [3.123923, 2.67348, 45.746809], [-2.7e-05, -0.0, 24.367758], [-0.000137, -0.0, 32.142304], [-0.000247, -0.0, 39.91685], [2.748473, 2.7485, 24.367758], [2.748363, 2.7485, 32.142304], [2.748253, 2.7485, 39.91685], [2.7485, 2.7485, -0.0], [-8.2e-05, -0.0, 28.255031], [-0.000192, -0.0, 36.029577], [-0.000302, -0.0, 43.804123], [2.748418, 2.7485, 28.255031], [2.748308, 2.7485, 36.029577], [2.748198, 2.7485, 43.804123], [2.766477, 5.36576, 26.31126], [2.766367, 5.36576, 34.085806], [2.766257, 5.36576, 41.860352], [5.478914, 2.61726, 26.31153], [5.478804, 2.61726, 34.086076], [5.478694, 2.61726, 41.860622], [2.730469, 0.13124, 22.424257], [2.730359, 0.13124, 30.198803], [2.730249, 0.13124, 37.973349], [2.730139, 0.13124, 45.747895], [0.017921, 2.87974, 30.198533], [0.017811, 2.87974, 37.973079], [0.017701, 2.87974, 45.747625]]}, "structure_after_relaxing_A": {"symbols": ["O", "O", "O", "O", "O", "O", "O", "O", "O", "O", "O", "O", "O", "O", "O", "O", "O", "O", "O", "O", "O", "O", "O", "O", "O", "O", "O", "O", "O", "O", "O", "O", "O", "Ti", "Ti", "Ti", "Ti", "Ti", "Ti", "Ti", "Ti", "Ti", "Ti", "Ti", "Ba", "Ba", "Ba", "Ba", "Ba", "Ba", "Ba", "Ba", "Ba", "Ba", "Ba", "O", "O", "O", "O", "O", "O", "O", "O", "O", "O", "O", "O", "O", "O", "O", "O", "O", "O", "O", "O", "O", "O", "O", "O", "O", "O", "O", "O", "O", "O", "O", "O", "O", "O", "O", "O", "O", "O", "O", "Ta", "Ta", "Ta", "Nb", "Nb", "Nb", "Nb", "Nb", "Nb", "Nb", "Ta", "Ta", "Ta", "Na", "Na", "Na", "Na", "Na", "Na", "Na", "Na", "Na", "Na", "Na", "Na", "Na"], "cell": [[5.497, 0.0, 0.0], [0.0, 5.497, 0.0], [-0.000358, 0.0, 47.691396]], "positions": [[1.382889, 1.345264, 47.57259], [1.373868, 1.374657, 8.154208], [1.370644, 1.369541, 16.29584], [4.122368, 1.373843, 8.154243], [4.116324, 1.3693, 16.301807], [1.378505, 4.133351, 47.580946], [1.374632, 4.123157, 8.154208], [1.371962, 4.114846, 16.292495], [4.123132, 4.122343, 8.154243], [4.116389, 4.113671, 16.299549], [0.044054, 5.492597, 2.140328], [0.000176, 5.496923, 10.192782], [0.006551, 5.487619, 18.319681], [2.696594, 2.739666, 1.981706], [2.748324, 2.748423, 10.192782], [2.732363, 2.748547, 18.342342], [1.385634, 1.377868, 4.108663], [1.373868, 1.374657, 12.231356], [1.373068, 1.335194, 20.375944], [4.117806, 1.377743, 4.078771], [4.122368, 1.373843, 12.231321], [4.12831, 1.360165, 20.315655], [1.386027, 4.110697, 4.106977], [1.374632, 4.123157, 12.231356], [1.372508, 4.100301, 20.391277], [4.117924, 4.110362, 4.077761], [4.123132, 4.122343, 12.231321], [4.107064, 4.104512, 20.342822], [5.493608, -0.001951, 6.175626], [5.496824, 7.7e-05, 14.269895], [2.753982, 2.746356, 6.109498], [2.748676, 2.748577, 14.269895], [2.816012, 2.662351, 22.400817], [-0.065727, -0.010981, -0.164828], [0.0, 0.0, 8.154226], [0.005269, 0.012265, 16.301377], [2.7485, 2.7485, 8.154226], [2.751756, 2.761431, 16.27473], [-0.002758, -0.003445, 4.020242], [0.0, 0.0, 12.231339], [-0.000862, 0.050459, 20.355947], [2.736116, 2.744636, 4.165404], [2.7485, 2.7485, 12.231339], [2.76244, 2.792776, 20.320396], [2.744153, -0.006322, 2.062147], [2.748581, 2.8e-05, 10.192782], [2.747266, 0.009241, 18.341449], [5.485771, 2.742892, 2.06741], [5.496919, 2.748528, 10.192782], [0.000858, 2.757616, 18.319755], [2.748726, 5.494971, 6.129694], [2.748419, 5.496972, 14.269895], [-0.002196, 2.746636, 6.129952], [8.1e-05, 2.748472, 14.269895], [0.016789, 2.769222, 22.261276], [1.140859, 1.626335, 24.36134], [1.16542, 1.579209, 31.870876], [1.152946, 1.605946, 39.630155], [3.938171, 1.185929, 24.543484], [3.916007, 1.168158, 32.413616], [3.909806, 1.174769, 40.183783], [4.163128, 1.359549, 0.103127], [1.638965, 4.386797, 24.143978], [1.580719, 4.328842, 31.870992], [1.60048, 4.359019, 39.630771], [4.366619, 3.909927, 24.524662], [4.331306, 3.917791, 32.413732], [4.347682, 3.92206, 40.191166], [4.156187, 4.128723, 0.11363], [0.309406, -0.035801, 26.326388], [0.375589, 0.07502, 34.08499], [0.386827, 0.121063, 41.833951], [2.477248, 2.882985, 26.327136], [2.372582, 2.82352, 34.086891], [2.368503, 2.861459, 41.8357], [1.169695, 1.574677, 28.477278], [1.167451, 1.580342, 36.300889], [1.116417, 1.649564, 44.022242], [3.895465, 1.12614, 27.992367], [3.913865, 1.169291, 35.758149], [3.890833, 1.173116, 43.520291], [1.614832, 4.329922, 28.552903], [1.582751, 4.327709, 36.301005], [1.635164, 4.396577, 44.003392], [4.391984, 3.857015, 28.071934], [4.329164, 3.916658, 35.758265], [4.354168, 3.923885, 43.515016], [5.363598, 5.524538, 22.391247], [5.12696, 5.43275, 30.209596], [5.121027, 5.42198, 37.974164], [5.218838, 5.471384, 45.709385], [3.120407, 2.634992, 30.211537], [3.124033, 2.67348, 37.972263], [3.044508, 2.747228, 45.705692], [0.047036, -0.021751, 24.365855], [-0.000137, 0.0, 32.142304], [0.012371, -0.071586, 39.899299], [2.761754, 2.724897, 24.358595], [2.748363, 2.7485, 32.142304], [2.730925, 2.676005, 39.903518], [2.726745, 2.740053, -0.045225], [-0.031918, 0.064409, 28.265009], [-0.000192, 0.0, 36.029577], [0.035799, -0.098795, 43.748149], [2.76551, 2.827725, 28.270466], [2.748308, 2.7485, 36.029577], [2.711382, 2.654443, 43.763988], [2.731706, 5.418516, 26.282751], [2.766367, 5.36576, 34.085806], [2.791577, 5.291474, 41.840368], [5.533858, 2.698894, 26.336311], [5.478804, 2.61726, 34.086076], [5.454236, 2.541331, 41.846777], [2.781574, 0.030719, 22.125186], [2.721155, 0.170197, 30.205585], [2.730249, 0.13124, 37.973349], [2.759107, -0.012805, 45.795672], [0.026494, 2.906729, 30.187204], [0.017811, 2.87974, 37.973079], [-0.049338, 2.724657, 45.805018]]}}, "run_times": ["r²SCAN relaxation of a strained layer in the DFT code, 4 runs (20 atoms): 33 to 51 s each on 16 vCPUs (Intel Xeon).", "r²SCAN bands and permittivity of a strained layer in the DFT code, 2 runs (20 atoms): 89 to 122 s each on 16 vCPUs (Intel Xeon).", "r²SCAN, HSE06, dielectric-dependent hybrid and spin–orbit levels of a strained layer in the DFT code, 2 runs (20 atoms): 65 to 143 s each on 16 vCPUs (AMD EPYC, Intel Xeon).", "r²SCAN relaxation of the superlattice (120 atoms): 511 s on 16 vCPUs (Intel Xeon)."]}